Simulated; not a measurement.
{"formula": "CaTi4(PO4)6", "space_group": "R-3", "property": "band gap", "method": {"name": "HSE06, without phonons or spin–orbit coupling, but for the values that name the coupling", "program": "dft", "known_error": "In our tests on 35 oxides of early transition metals to which it gave over 4 eV, HSE06's gap was always wider than the measured one, mostly an edge of absorption, by 1.0 eV on average."}, "notes": ["Coordinates of k are in the reciprocal axes of the conventional cell."], "structure": {"cell": {"a": 8.403, "c": 22.039}, "sites": [["Ca", "3a", 0, 0, 0], ["Ti", "6c", 0, 0, 0.1479], ["Ti", "6c", 0, 0, 0.3583], ["P", "18f", 0.0055, 0.2873, 0.7477], ["O", "18f", 0.0015, 0.812, 0.1929], ["O", "18f", -0.0088, 0.8171, 0.9135], ["O", "18f", 0.0665, 0.2134, 0.6949], ["O", "18f", 0.0671, 0.2164, 0.4047]], "relaxed_in": "r²SCAN", "starting_structure": "a calculated one from the Materials Project"}, "values": {"band_gap_eV": 4.64, "gap_type": "direct", "valence_top_at": "zone-boundary point k = (0, 0.5, 1)", "conduction_bottom_at": "zone-boundary point k = (0, 0.5, 1)", "least_direct_gap_eV": 4.64, "band_gap_with_spin_orbit_eV": 4.64}, "ground_state": {"method": "r²SCAN", "program": "dft", "energy_above_hull_meV_per_atom": 0, "band_gap_eV": 3.34, "magnetic_order": "none"}, "notes_on_the_results": {"notes": ["Spin–orbit coupling doesn't change the gap in r²SCAN on this structure, and so is taken not to change HSE06's."]}, "run_times": {"this_property": ["HSE06 single point with band energies (35 atoms, 16 k-points, bands at 1 k-point): 87 s on 16 vCPUs (AMD EPYC).", "r²SCAN+SOC single point with band energies (35 atoms, 25 k-points, with a search for the band edges over many further k-points): 18 min on 16 vCPUs (AMD EPYC).", "Together these used 5.3 vCPU-hours.", "Of these, the runs added for a study of the band edges with spin–orbit coupling (methods run: r²SCAN+SOC) used 4.9 vCPU-hours.", "A calculation may also rest on runs that weren't added for it."]}}